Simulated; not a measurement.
{"series": "Guests at the coincidence interface of Cu(001) with TiN(001)", "what_changes": "the guest", "about": "These values are gathered from the members' own records, and the series may have further members that aren't given here. A pair of members is compared in the methods that have both. The methods disagree on it if two put it in opposite orders, each by more than any stated margin, and it's otherwise too close to tell if one is within that margin. Signs are counted likewise. A percentage is null where the mean size is within the margin. Agreement between methods doesn't show that they're right.", "quantities": [{"quantity": "segregation energy, in eV: the guest's lowest form at the interface less its lowest in the bulk, so negative where it's bound", "methods_and_checks": [{"for": ["C", "N", "O", "F", "Mg", "Al", "Si", "P", "S", "Cl", "Ti", "Ni", "Zn", "Zr", "Ru", "Pd", "Ag", "In", "Sn", "Ta", "Bi"], "about": "r²SCAN relaxations, from a learned potential's search, with the other methods as single points on those structures, scaled to their own lattices. They're at 0 K, with one guest in a small periodic cell. In our tests on 6 cases at interfaces, twice the area moved the lowest segregation energy by 0.04 eV on average (8% of the mean size, and at most 0.11 eV), and the change in the work of separation by 0.07 eV on average (8% of the mean size, and at most 0.18 eV). Harder searches on other potentials found a form over 0.05 eV lower, in the bulk or at the interface, in none of 20 random cases, and on the faces in 4 of 20. None of those tests had a compound wire or SiO2. Too few measurements could be compared to pass or fail our segregation energies at interfaces. Against the only one, a loosely measured enthalpy at Al's interface with Al₂O₃, r²SCAN bound the guest too weakly, by 57% of the measured size."}, {"for": ["Mn", "Co"], "about": "r²SCAN relaxations, from a learned potential's search, with the other methods as single points on those structures, scaled to their own lattices. They're at 0 K, with one guest in a small periodic cell. In our tests on 6 cases at interfaces, twice the area moved the lowest segregation energy by 0.04 eV on average (8% of the mean size, and at most 0.11 eV), and the change in the work of separation by 0.07 eV on average (8% of the mean size, and at most 0.18 eV). Harder searches on other potentials found a form over 0.05 eV lower, in the bulk or at the interface, in none of 20 random cases, and on the faces in 4 of 20. None of those tests had a compound wire or SiO2. Too few measurements could be compared to pass or fail our segregation energies at interfaces. Against the only one, a loosely measured enthalpy at Al's interface with Al₂O₃, r²SCAN bound the guest too weakly, by 57% of the measured size."}], "members": [{"member": "C", "r²SCAN": -1.45, "PBEsol": -1.26, "RPBE": -1.12}, {"member": "N", "note": "In PBEsol, at the interface, there's no value. Another form or spin state lies over 0.05 eV below r²SCAN's lowest there, in that method.", "r²SCAN": -1.88, "RPBE": -1.55}, {"member": "O", "note": "A form that counts at the interface moves three or more of the host's atoms by over 0.6 Å in this narrow cell, so its energy may depend on the coverage. ", "r²SCAN": -2.2, "PBEsol": -1.93, "RPBE": -1.96}, {"member": "F", "r²SCAN": -2.18, "PBEsol": -2.06, "RPBE": -1.97}, {"member": "Mg", "r²SCAN": -0.71, "PBEsol": -0.72, "RPBE": -0.64}, {"member": "Al", "r²SCAN": -0.21, "PBEsol": -0.22, "RPBE": -0.13}, {"member": "Si", "r²SCAN": -0.34, "PBEsol": -0.28, "RPBE": -0.34}, {"member": "P", "r²SCAN": -1.02, "PBEsol": -0.9, "RPBE": -0.89}, {"member": "S", "r²SCAN": -1.49, "PBEsol": -1.32, "RPBE": -1.29}, {"member": "Cl", "r²SCAN": -1.84, "PBEsol": -1.65, "RPBE": -1.7}, {"member": "Ti", "r²SCAN": -1.18, "PBEsol": -1.13, "RPBE": -1.17}, {"member": "Mn", "r²SCAN": -0.49, "PBEsol": -0.53, "RPBE": -0.5}, {"member": "Co", "r²SCAN": -0.39, "PBEsol": -0.59, "RPBE": -0.51}, {"member": "Ni", "r²SCAN": -0.37, "PBEsol": -0.35, "RPBE": -0.34}, {"member": "Zn", "r²SCAN": -0.13, "PBEsol": -0.14, "RPBE": -0.13}, {"member": "Zr", "r²SCAN": -1.46, "PBEsol": -1.42, "RPBE": -1.47}, {"member": "Ru", "r²SCAN": -0.98, "PBEsol": -0.95, "RPBE": -0.89}, {"member": "Pd", "r²SCAN": -0.39, "PBEsol": -0.4, "RPBE": -0.32}, {"member": "Ag", "r²SCAN": -0.59, "PBEsol": -0.59, "RPBE": -0.54}, {"member": "In", "r²SCAN": -0.84, "PBEsol": -0.85, "RPBE": -0.76}, {"member": "Sn", "r²SCAN": -0.8, "PBEsol": -0.81, "RPBE": -0.72}, {"member": "Ta", "r²SCAN": -1.45, "PBEsol": -1.39, "RPBE": -1.42}, {"member": "Bi", "r²SCAN": -1.29, "PBEsol": -1.34, "RPBE": -1.26}], "agreement": {"margin": 0.05, "RPBE against r²SCAN": {"on_each_member's_sign": {"agree": 23, "disagree": 0}, "on_each_pair's_order": {"agree": 230, "disagree": 1, "too_close_to_tell": 22}, "mean_difference": 0.0896, "mean_absolute_difference_as_percent_of_the_mean_size": 9.9, "mean_absolute_difference_in_changes_between_members_as_percent_of_their_mean_size": 16.6}, "PBEsol against r²SCAN": {"on_each_member's_sign": {"agree": 22, "disagree": 0}, "on_each_pair's_order": {"agree": 210, "disagree": 2, "too_close_to_tell": 19}, "mean_difference": 0.0441, "mean_absolute_difference_as_percent_of_the_mean_size": 7.7, "mean_absolute_difference_in_changes_between_members_as_percent_of_their_mean_size": 15.5}}}, {"quantity": "change in the ideal work of separation, in eV for each guest, when the interface is parted into two free faces, with the guest on the face of the wire", "methods_and_checks": [{"for": ["C", "N", "O", "F", "Mg", "Al", "Si", "P", "S", "Cl", "Ti", "Ni", "Zn", "Zr", "Ru", "Pd", "Ag", "In", "Sn", "Ta"], "about": "r²SCAN relaxations, from a learned potential's search, with the other methods as single points on those structures, scaled to their own lattices. They're at 0 K, with one guest in a small periodic cell. In our tests on 6 cases at interfaces, twice the area moved the lowest segregation energy by 0.04 eV on average (8% of the mean size, and at most 0.11 eV), and the change in the work of separation by 0.07 eV on average (8% of the mean size, and at most 0.18 eV). Harder searches on other potentials found a form over 0.05 eV lower, in the bulk or at the interface, in none of 20 random cases, and on the faces in 4 of 20. None of those tests had a compound wire or SiO2. This sort missed its lab check, of the sign of a guest's effect on adhesion. With the guest in the lowest form that counted on either face, r²SCAN (in some cases r²SCAN+rVV10) had the right sign in 12 of 13 cases where it lowers a measured adhesion, and in 6 of 11 where it raises one (3 of 11 before we found values on oxides' faces unsound, and stopped counting them). With the guest kept on the wire's face those were 9 of 13 and 9 of 11. Most of the measurements are loose, and a bare face can be far more reactive than a real one."}, {"for": ["Mn", "Co"], "about": "r²SCAN relaxations, from a learned potential's search, with the other methods as single points on those structures, scaled to their own lattices. They're at 0 K, with one guest in a small periodic cell. In our tests on 6 cases at interfaces, twice the area moved the lowest segregation energy by 0.04 eV on average (8% of the mean size, and at most 0.11 eV), and the change in the work of separation by 0.07 eV on average (8% of the mean size, and at most 0.18 eV). Harder searches on other potentials found a form over 0.05 eV lower, in the bulk or at the interface, in none of 20 random cases, and on the faces in 4 of 20. None of those tests had a compound wire or SiO2. This sort missed its lab check, of the sign of a guest's effect on adhesion. With the guest in the lowest form that counted on either face, r²SCAN (in some cases r²SCAN+rVV10) had the right sign in 12 of 13 cases where it lowers a measured adhesion, and in 6 of 11 where it raises one (3 of 11 before we found values on oxides' faces unsound, and stopped counting them). With the guest kept on the wire's face those were 9 of 13 and 9 of 11. Most of the measurements are loose, and a bare face can be far more reactive than a real one."}], "members": [{"member": "C", "r²SCAN": 0.28, "PBEsol": 0.12, "RPBE": 0.17}, {"member": "N", "note": "In PBEsol, at the interface, there's no value. Another form or spin state lies over 0.05 eV below r²SCAN's lowest there, in that method.", "r²SCAN": -0.48, "RPBE": -0.43}, {"member": "O", "note": "A form that counts at the interface moves three or more of the host's atoms by over 0.6 Å in this narrow cell, so its energy may depend on the coverage. The site that is left empty held a loosely bound atom. The value with the guest on the TiN includes that gain, while those of guests that leave no site empty don't.", "r²SCAN": -0.8, "PBEsol": -1.21, "RPBE": -0.67}, {"member": "F", "r²SCAN": -1.02, "PBEsol": -1.25, "RPBE": -0.91}, {"member": "Mg", "r²SCAN": -0.14, "PBEsol": -0.23, "RPBE": 0.23}, {"member": "Al", "r²SCAN": 0.11, "PBEsol": 0.1, "RPBE": 0.19}, {"member": "Si", "r²SCAN": -0.08, "PBEsol": -0.06, "RPBE": 0.13}, {"member": "P", "r²SCAN": -0.92, "PBEsol": -0.85, "RPBE": -0.73}, {"member": "S", "r²SCAN": -2.03, "PBEsol": -1.99, "RPBE": -1.75}, {"member": "Cl", "note": "A form on the Cu that relaxed about 0.7 eV lower than the one given there isn't counted, since in it the guest and another defect lie apart. A form on the faces that relaxed about 0.3 eV lower isn't counted, since in it the guest and another defect lie apart.", "r²SCAN": -2.15, "PBEsol": -2.12, "RPBE": -1.83}, {"member": "Ti", "r²SCAN": 1.29, "PBEsol": 1.36, "RPBE": 1.48}, {"member": "Mn", "r²SCAN": 0.3, "PBEsol": 0.61, "RPBE": 0.57}, {"member": "Co", "r²SCAN": 0.46, "PBEsol": 0.97, "RPBE": 0.73}, {"member": "Ni", "note": "The site that is left empty held a loosely bound atom. The value with the guest on the TiN includes that gain, while those of guests that leave no site empty don't.", "r²SCAN": 0.63, "PBEsol": 0.62, "RPBE": 0.58}, {"member": "Zn", "r²SCAN": -0.29, "PBEsol": -0.32, "RPBE": -0.24}, {"member": "Zr", "r²SCAN": 0.96, "PBEsol": 0.95, "RPBE": 1.29}, {"member": "Ru", "r²SCAN": 1.36, "PBEsol": 1.46, "RPBE": 1.41}, {"member": "Pd", "r²SCAN": 0.26, "PBEsol": 0.31, "RPBE": 0.25}, {"member": "Ag", "r²SCAN": -0.38, "PBEsol": -0.28, "RPBE": -0.35}, {"member": "In", "r²SCAN": -0.61, "PBEsol": -0.58, "RPBE": -0.46}, {"member": "Sn", "r²SCAN": -0.86, "PBEsol": -0.77, "RPBE": -0.56}, {"member": "Ta", "r²SCAN": 1.79, "PBEsol": 1.73, "RPBE": 1.92}], "agreement": {"margin": 0.05, "RPBE against r²SCAN": {"on_each_member's_sign": {"agree": 20, "disagree": 2}, "on_each_pair's_order": {"agree": 217, "disagree": 5, "too_close_to_tell": 9}, "mean_difference": 0.152, "mean_absolute_difference_as_percent_of_the_mean_size": 21.4, "mean_absolute_difference_in_changes_between_members_as_percent_of_their_mean_size": 13.5}, "PBEsol against r²SCAN": {"on_each_member's_sign": {"agree": 21, "disagree": 0}, "on_each_pair's_order": {"agree": 198, "disagree": 3, "too_close_to_tell": 9}, "mean_difference": 0.0195, "mean_absolute_difference_as_percent_of_the_mean_size": 14.5, "mean_absolute_difference_in_changes_between_members_as_percent_of_their_mean_size": 15.7}}}, {"quantity": "change in the ideal work of separation, in eV for each guest, when the interface is parted into two free faces, with the guest on the face of the other material", "methods_and_checks": [{"for": ["C", "N", "O", "F", "Mg", "Al", "Si", "P", "S", "Cl", "Ti", "Ni", "Zn", "Zr", "Ru", "Pd", "Ag", "In", "Sn", "Ta"], "about": "r²SCAN relaxations, from a learned potential's search, with the other methods as single points on those structures, scaled to their own lattices. They're at 0 K, with one guest in a small periodic cell. In our tests on 6 cases at interfaces, twice the area moved the lowest segregation energy by 0.04 eV on average (8% of the mean size, and at most 0.11 eV), and the change in the work of separation by 0.07 eV on average (8% of the mean size, and at most 0.18 eV). Harder searches on other potentials found a form over 0.05 eV lower, in the bulk or at the interface, in none of 20 random cases, and on the faces in 4 of 20. None of those tests had a compound wire or SiO2. This sort missed its lab check, of the sign of a guest's effect on adhesion. With the guest in the lowest form that counted on either face, r²SCAN (in some cases r²SCAN+rVV10) had the right sign in 12 of 13 cases where it lowers a measured adhesion, and in 6 of 11 where it raises one (3 of 11 before we found values on oxides' faces unsound, and stopped counting them). With the guest kept on the wire's face those were 9 of 13 and 9 of 11. Most of the measurements are loose, and a bare face can be far more reactive than a real one."}, {"for": ["Mn", "Co"], "about": "r²SCAN relaxations, from a learned potential's search, with the other methods as single points on those structures, scaled to their own lattices. They're at 0 K, with one guest in a small periodic cell. In our tests on 6 cases at interfaces, twice the area moved the lowest segregation energy by 0.04 eV on average (8% of the mean size, and at most 0.11 eV), and the change in the work of separation by 0.07 eV on average (8% of the mean size, and at most 0.18 eV). Harder searches on other potentials found a form over 0.05 eV lower, in the bulk or at the interface, in none of 20 random cases, and on the faces in 4 of 20. None of those tests had a compound wire or SiO2. This sort missed its lab check, of the sign of a guest's effect on adhesion. With the guest in the lowest form that counted on either face, r²SCAN (in some cases r²SCAN+rVV10) had the right sign in 12 of 13 cases where it lowers a measured adhesion, and in 6 of 11 where it raises one (3 of 11 before we found values on oxides' faces unsound, and stopped counting them). With the guest kept on the wire's face those were 9 of 13 and 9 of 11. Most of the measurements are loose, and a bare face can be far more reactive than a real one."}], "members": [{"member": "C", "r²SCAN": 0.96, "PBEsol": 0.95, "RPBE": 0.68}, {"member": "N", "note": "In PBEsol, at the interface, there's no value. Another form or spin state lies over 0.05 eV below r²SCAN's lowest there, in that method.", "r²SCAN": 0.84, "RPBE": 0.3}, {"member": "O", "note": "A form that counts at the interface moves three or more of the host's atoms by over 0.6 Å in this narrow cell, so its energy may depend on the coverage. The site that is left empty held a loosely bound atom. The value with the guest on the TiN includes that gain, while those of guests that leave no site empty don't.", "r²SCAN": -1.67, "PBEsol": -1.73, "RPBE": -1.77}, {"member": "F", "r²SCAN": -1.69, "PBEsol": -1.75, "RPBE": -1.68}, {"member": "Mg", "r²SCAN": 1.79, "PBEsol": 1.78, "RPBE": 1.84}, {"member": "Al", "r²SCAN": 1.9, "PBEsol": 2.02, "RPBE": 1.77}, {"member": "Si", "r²SCAN": 1.27, "PBEsol": 1.46, "RPBE": 1.22}, {"member": "P", "r²SCAN": 0.78, "PBEsol": 0.94, "RPBE": 0.68}, {"member": "S", "r²SCAN": -0.18, "PBEsol": 0.36, "RPBE": -0.2}, {"member": "Cl", "note": "A form on the Cu that relaxed about 0.7 eV lower than the one given there isn't counted, since in it the guest and another defect lie apart. A form on the faces that relaxed about 0.3 eV lower isn't counted, since in it the guest and another defect lie apart.", "r²SCAN": -2.49, "PBEsol": -2.22, "RPBE": -2.27}, {"member": "Ti", "r²SCAN": 3.24, "PBEsol": 3.49, "RPBE": 3.24}, {"member": "Mn", "r²SCAN": 2.32, "PBEsol": 2.75, "RPBE": 2.39}, {"member": "Co", "r²SCAN": 2.43, "PBEsol": 2.83, "RPBE": 2.37}, {"member": "Ni", "note": "The site that is left empty held a loosely bound atom. The value with the guest on the TiN includes that gain, while those of guests that leave no site empty don't.", "r²SCAN": 1.78, "PBEsol": 1.8, "RPBE": 1.57}, {"member": "Zn", "r²SCAN": 1.65, "PBEsol": 1.71, "RPBE": 1.11}, {"member": "Zr", "r²SCAN": 3.49, "PBEsol": 3.5, "RPBE": 3.35}, {"member": "Ru", "r²SCAN": 2.86, "PBEsol": 3.12, "RPBE": 2.6}, {"member": "Pd", "r²SCAN": 2.21, "PBEsol": 2.33, "RPBE": 1.8}, {"member": "Ag", "r²SCAN": 1.66, "PBEsol": 1.85, "RPBE": 1.28}, {"member": "In", "r²SCAN": 1.21, "PBEsol": 1.34, "RPBE": 1.05}, {"member": "Sn", "r²SCAN": 0.8, "PBEsol": 1.05, "RPBE": 0.87}, {"member": "Ta", "r²SCAN": 4.36, "PBEsol": 4.61, "RPBE": 4.25}], "agreement": {"margin": 0.05, "RPBE against r²SCAN": {"on_each_member's_sign": {"agree": 22, "disagree": 0}, "on_each_pair's_order": {"agree": 218, "disagree": 4, "too_close_to_tell": 9}, "mean_difference": -0.14, "mean_absolute_difference_as_percent_of_the_mean_size": 9.4, "mean_absolute_difference_in_changes_between_members_as_percent_of_their_mean_size": 12.0}, "PBEsol against r²SCAN": {"on_each_member's_sign": {"agree": 20, "disagree": 1}, "on_each_pair's_order": {"agree": 201, "disagree": 2, "too_close_to_tell": 7}, "mean_difference": 0.167, "mean_absolute_difference_as_percent_of_the_mean_size": 9.3, "mean_absolute_difference_in_changes_between_members_as_percent_of_their_mean_size": 9.8}}}]}